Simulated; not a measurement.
{"formula": "ZrMnNiSi2", "space_group": "I-4m2", "property": "altermagnetism and spin splitting", "method": {"name": "r²SCAN", "program": "dft", "known_error": "Its classing of a given order agreed with a second analysis for all 137 antiferromagnets in our tests, so it is as sure as the calculated order and structure."}, "notes": ["In the calculated order, spins are opposed in half of the Mn–Mn pairs at 3.74 Å and in all at 5.29 Å. The real crystal's pattern can be another.", "The remaining notes are on the crystal's structure and ground state.", "r²SCAN can give a metal moments that are too large, or that the real one lacks, and can choose the wrong order."], "caution": "The crystal's structure or ground state is in some doubt; see the notes after the results.", "structure": {"cell": {"a": 3.743, "c": 10.174}, "sites": [["Zr", "2a", 0, 0, 0], ["Mn", "2c", 0, 0.5, 0.25], ["Ni", "2d", 0, 0.5, 0.75], ["Si", "4e", 0, 0, 0.3865]], "relaxed_in": "r²SCAN", "starting_structure": "a calculated one from the Open Quantum Materials Database"}, "values": {"is_altermagnet": false, "largest_spin_moment_within_a_sphere_μB": 2.74}, "ground_state": {"method": "r²SCAN", "program": "dft", "energy_above_hull_meV_per_atom": 74, "magnetic_order": "antiferromagnetic"}, "notes_on_the_results": {"notes": ["It isn't an altermagnet, since a translation takes one spin's atoms to the other's, which makes the two spins' bands the same at every k-point. None of the orders that were searched is one.", "The remaining notes are on the crystal's structure and ground state.", "In its magnetic order, a distortion strains the crystal by up to 0.8% and shifts atoms by up to 0.03 Å, which is averaged out in the structure that is given."]}}